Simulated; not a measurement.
{"formula": "Sc3Ir2Ga3", "space_group": "P-62m", "property": "relaxed structure and formation energy", "method": {"name": "r²SCAN", "program": "our DFT code", "known_error": "On alloys and other crystals with few anions or none in our tests, it missed measured formation enthalpies by 0.05 eV per atom and volumes by 1.5% on average. Its competing phases and elements may have used any of our builds. Put on one zero, their energies agreed within 0.13 meV per atom in nine of ten, but about one magnetic run in fifty ended in another state."}, "notes": ["A learned potential took the relaxation's first steps, and DFT finished it. No distortion of lower symmetry was looked for, except any that an order of spins or orbitals brings, so the crystal may be unstable against one.", "The values with spin–orbit coupling rest on a further run, with no atom moved. All the others leave it out. In our tests on six compounds, our DFT code and VASP differed by 0.01 eV per atom on average in the coupling's effect on the formation energy.", "The hull is built from a list of measured and predicted phases of these elements, in the same method. Most of those were relaxed by a learned potential and then loosely by DFT, which in a few left the potential's cell as it was.", "In our tests the cohesive energies of 22 transition metals missed by 0.4 eV per atom on average, and a compound carries its elements' errors in proportion.", "The states at the Fermi level are averaged over about 0.1 eV.", "The formation energy is relative to hcp Sc (ferromagnetic in r²SCAN, unlike the real metal; the moments lower that metal by about 40 meV per Sc atom), fcc Ir and α-Ga.", "Our list of phases has no other structure of this formula, so none was compared."], "values": {"formation_energy_eV_per_atom": -0.766, "energy_above_hull_meV_per_atom": 156, "cohesive_energy_eV_per_atom": 5.12, "band_gap_eV": 0.0, "states_at_fermi_level_per_eV_per_atom": 0.47, "unenhanced_sommerfeld_coefficient_mJ_per_K2_per_mol_of_atoms": 1.11, "density_g_per_cm3": 8.48, "volume_Å3_per_atom": 17.83, "magnetic_order": "none", "formation_energy_with_spin_orbit_eV_per_atom": -0.753, "band_gap_with_spin_orbit_eV": 0.0, "states_at_fermi_level_with_spin_orbit_per_eV_per_atom": 0.48, "dimensions_of_bonding": 3, "is_polar": false, "nearest_neighbours_Å": {"Sc–Ir": 2.7, "Ir–Ga": 2.74}, "neighbours": {"Sc": "4 Ir at 2.70 Å, 6 Ga (2 at 3.00 and 4 at 3.01 Å) and 2 Sc at 3.36 Å", "Ir": "6 Sc at 2.70 Å and 3 Ga at 2.74 Å", "Ga": "2 Ir at 2.74 Å, 2 Ga at 2.85 Å and 6 Sc (2 at 3.00 and 4 at 3.01 Å)"}, "shortest_distances_of_other_pairs_Å": {"Ir–Ir": 3.36}, "lowest_mixture_of_other_formulas": [{"formula": "Sc3IrGa5", "space_group": "P-62m", "share_of_atoms": 0.5, "formation_energy_eV_per_atom": -0.812, "structure_is_by_analogy": true}, {"formula": "ScIr", "space_group": "Pm-3m", "share_of_atoms": 0.25, "formation_energy_eV_per_atom": -1.122, "structure_is_from": "the Materials Project"}, {"formula": "Sc6Ir5Ga7", "space_group": "P6_3/mcm", "share_of_atoms": 0.25, "formation_energy_eV_per_atom": -0.943, "structure_is_from": "OQMD"}], "energy_above_that_mixture_meV_per_atom": 156}, "structure": {"cell": {"a": 7.003, "c": 3.358}, "sites": [["Sc", "3f", 0.4098, 0, 0], ["Ir", "2d", "1/3", "2/3", 0.5], ["Ga", "3g", 0.7649, 0, 0.5]], "relaxed_in": "r²SCAN", "before_relaxation": {"source": "a calculated one from the Alexandria database", "space_group": "P-62m", "cell": {"a": 7.061, "c": 3.365}, "sites": [["Sc", "3f", 0.4083, 0, 0], ["Ir", "2d", "1/3", "2/3", 0.5], ["Ga", "3g", 0.7652, 0, 0.5]]}}, "notes_on_the_results": {"notes": ["No lower state came from starting with parallel or opposed spins."]}, "run_times": {"relaxation_and_ground_state": ["The learned potential PET-MAD, first guess at the structure, which DFT may not use (8 atoms): 13 s on 4 vCPUs (Intel Xeon).", "Our DFT code, r²SCAN single point, 11 runs: from 15 s (8 atoms, 275 k-points, light settings) to 75 s (16 atoms, 150 k-points, spin-polarised, light settings) on 4 vCPUs (Intel Xeon), summing to 5.3 min.", "Our DFT code, r²SCAN single point (16 atoms, 198 k-points, spin-polarised, light settings): 43 s on 16 vCPUs (Intel Xeon).", "Our DFT code, r²SCAN relaxation (8 atoms, 324 k-points, 5 steps): 43 s on 4 vCPUs (Intel Xeon).", "Our DFT code, r²SCAN relaxation (8 atoms, 735 k-points, 7 steps): 13 s on 16 vCPUs (Intel Xeon).", "Our DFT code, r²SCAN single point with band energies (8 atoms, 432 k-points, bands at 162 k-points): 32 s on 4 vCPUs (Intel Xeon).", "Our DFT code, r²SCAN single point with density of states (8 atoms, 144 k-points, 1,152-point k-mesh for the density of states): 19 s on 4 vCPUs (Intel Xeon).", "Our DFT code, r²SCAN+SOC single point with density of states (8 atoms, 144 k-points, 1,152-point k-mesh for the density of states): 24 s on 16 vCPUs (Intel Xeon).", "Together these used 50 vCPU-minutes."]}}